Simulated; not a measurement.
{"formula": "ZrRhSb", "space_group": "F-43m", "property": "refractive index and optical absorption", "method": {"name": "r²SCAN by independent particles, moved to HSE06's gap, without excitons, local fields, phonons or spin–orbit coupling", "program": "dft", "known_error": "In our tests on 54 crystals with direct gaps over 1.2 eV, it missed the refractive index measured below the gap by 3% on average, while Abbe numbers were about a quarter too high, and absorption near the edge was often only half the measured."}, "notes": ["The onsets share the error of HSE06's gap. In our tests on 13 compounds of Ru, Rh or Os without moments, to which it gave under 2.3 eV, HSE06's gap was always wider than the measured one, by 0.35 eV on average.", "Coordinates of k are in the reciprocal axes of the conventional cell.", "The remaining notes are on the crystal's structure and ground state.", "The gap in r²SCAN is typically 20 to 30% too narrow, by our tests."], "caution": "Some of these results are doubtful; see the notes after them.", "values": {"refractive_index_at_long_wavelengths": 3.79, "electronic_permittivity": 14.4, "refractive_index_at_589_nm": 4.6, "abbe_number": null, "onset_of_direct_absorption_at_1_per_μm_eV": 2.49, "onset_above_band_gap_eV": 0.95, "onset_of_direct_absorption_at_10_per_μm_eV": 2.53, "direct_absorption_at_589_nm_per_μm": 0, "efficiency_of_an_ideal_solar_cell_0.5_μm_thick_by_direct_absorption_percent": 7.0}, "structure": {"cell": {"a": 6.296}, "sites": [["Zr", "4a", 0, 0, 0], ["Rh", "4c", 0.25, 0.25, 0.25], ["Sb", "4b", 0.5, 0.5, 0.5]], "relaxed_in": "r²SCAN", "starting_structure": "a calculated one from the Materials Project"}, "ground_state": {"method": "r²SCAN", "program": "dft", "energy_above_hull_meV_per_atom": 0, "magnetic_order": "none"}, "notes_on_the_results": {"notes": ["Every transition is moved up by 0.30 eV, which makes the least direct gap 2.49 eV, as in HSE06. The band gap in HSE06 is 1.54 eV, and without phonons nothing is absorbed between the two.", "The transition across r²SCAN's least direct gap, at a point near k = (0.22, 0.07, 0), is allowed: its Kane energy 2|p|²/m is 1.78 eV, as a mean over polarisations.", "Up to 9 eV, the mean ε₂, smoothed, has peaks of 33 at 3.0 eV, 32 at 3.3 eV, 20 at 4.8 eV and 5.8 at 8.1 eV.", "The index rises by 1.4046 from 656 to 486 nm, for an Abbe number of 2.6, which doesn't count, since the crystal absorbs at or near those wavelengths.", "Sunlight (AM1.5G) offers 27.7 mA/cm² above the band gap of 1.54 eV, of which a film 500 nm thick on a mirror, with no reflection at its front, absorbs 6.4 by direct transitions. With only the radiative loss of a perfect absorber with that gap, a film's efficiency would be 7.0%. With so indirect a gap a real film also absorbs with a phonon's help, as silicon does, and could be far more efficient.", "Spin–orbit coupling, which is left out, narrows the least direct gap by 0.05 eV, and may move the onsets by as much."]}, "run_times": {"this_property": ["HSE06 single point with band energies (3 atoms, 6×6×6 k-mesh, bands at 3 k-points): 16 s on 16 vCPUs (AMD EPYC).", "r²SCAN single point with independent-particle optics, 2 runs (3 atoms, 7×7×7 k-mesh): 5 s (1 k-point for the optics, 16 empty bands) and 11 s (23 empty bands) on 4 vCPUs (AMD EPYC).", "Together these used 5.3 vCPU-minutes."]}}